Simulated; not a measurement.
{"series": "Core levels after adsorption of compounds of Al on bare Si₀.₅Ge₀.₅(100), with buckled dimers (p(2×2))", "what_changes": "the ligands", "about": "These values are gathered from the members' own records, and the series may have further members that aren't given here. A pair of members is compared in the methods that have both. The methods disagree on it if two put it in opposite orders, each by more than any stated margin, and it's otherwise too close to tell if one is within that margin. Signs are counted likewise. A percentage is null where the mean size is within the margin. Agreement between methods doesn't show that they're right.", "quantities": [{"quantity": "Al 2p3/2 binding energy from the clean face's vacuum level, in eV", "methods_and_checks": ["Plane-wave PAW DFT in VASP 6.6.1, as the difference of total energies with and without a core hole, corrected on a surface for the hole's periodic images. Each functional takes the same structure, which r²SCAN+rVV10 in our DFT code relaxed, mostly from a learned potential's proposal. Each element's binding energies are tied to one measured line, so the functionals' agreement on their size shows little, and it's their changes between members that test them. The runs have a frozen core, and on our test molecules r²SCAN's 2p shifts of Al, Si, P and S were on average 6 to 7% larger than all-electron PySCF's, by up to 0.6 eV, and some metals' were off by as large a share or more. A small shift whose initial- and final-state parts nearly cancel can be off by a larger one. A member with unlike atoms of an element gives the sort that its note names. Unless the quantity names an element, that atom can be of another element from one member to the next, as the one that binds comes first. Outside metals each face has its own zero, its vacuum level, so a change of binding energy between faces includes that of their potentials, and spectra wouldn't show it as it stands. Members can differ in their site and coverage, and their own records have the known errors."], "members": [{"member": "AlCl3", "note": "2p3/2 of Al in AlCl3, bonded to 3 Cl, and to Ge of the surface; its sort is unchecked against measurements", "r²SCAN": 79.42, "HSE06": 79.36, "PBEsol": 79.16}, {"member": "AlMe2Cl", "note": "2p3/2 of Al in AlMe2Cl, bonded to 2 C and Cl, and to Ge of the surface; its sort is unchecked against measurements", "r²SCAN": 77.96, "HSE06": 77.88, "PBEsol": 77.84}], "agreement": {"margin": 0.1, "all methods": {"on_each_member's_sign": {"agree": 2, "disagree": 0}, "on_each_pair's_order": {"agree": 1, "disagree": 0}}, "HSE06 against r²SCAN": {"on_each_member's_sign": {"agree": 2, "disagree": 0}, "on_each_pair's_order": {"agree": 1, "disagree": 0}, "mean_difference": -0.07, "mean_absolute_difference_as_percent_of_the_mean_size": 0.1, "mean_absolute_difference_in_changes_between_members_as_percent_of_their_mean_size": 1.4}, "PBEsol against r²SCAN": {"on_each_member's_sign": {"agree": 2, "disagree": 0}, "on_each_pair's_order": {"agree": 1, "disagree": 0}, "mean_difference": -0.19, "mean_absolute_difference_as_percent_of_the_mean_size": 0.2, "mean_absolute_difference_in_changes_between_members_as_percent_of_their_mean_size": 9.6}}}, {"quantity": "shift of the named atom's line from the free molecule's, in eV", "methods_and_checks": ["Plane-wave PAW DFT in VASP 6.6.1, as the difference of total energies with and without a core hole, corrected on a surface for the hole's periodic images. Each functional takes the same structure, which r²SCAN+rVV10 in our DFT code relaxed, mostly from a learned potential's proposal. Each element's binding energies are tied to one measured line, so the functionals' agreement on their size shows little, and it's their changes between members that test them. The runs have a frozen core, and on our test molecules r²SCAN's 2p shifts of Al, Si, P and S were on average 6 to 7% larger than all-electron PySCF's, by up to 0.6 eV, and some metals' were off by as large a share or more. A small shift whose initial- and final-state parts nearly cancel can be off by a larger one. A member with unlike atoms of an element gives the sort that its note names. Unless the quantity names an element, that atom can be of another element from one member to the next, as the one that binds comes first. Outside metals each face has its own zero, its vacuum level, so a change of binding energy between faces includes that of their potentials, and spectra wouldn't show it as it stands. Members can differ in their site and coverage, and their own records have the known errors."], "members": [{"member": "AlCl3", "note": "2p3/2 of Al in AlCl3, bonded to 3 Cl, and to Ge of the surface; counted from free AlCl3's Al bonded to 3 Cl; its sort is unchecked against measurements", "r²SCAN": -3.22, "HSE06": -3.28, "PBEsol": -3.25}, {"member": "AlMe2Cl", "note": "2p3/2 of Al in AlMe2Cl, bonded to 2 C and Cl, and to Ge of the surface; counted from free AlMe2Cl's Al bonded to 2 C and Cl; its sort is unchecked against measurements", "r²SCAN": -2.5, "HSE06": -2.55, "PBEsol": -2.53}], "agreement": {"margin": 0.1, "all methods": {"on_each_member's_sign": {"agree": 2, "disagree": 0}, "on_each_pair's_order": {"agree": 1, "disagree": 0}}, "HSE06 against r²SCAN": {"on_each_member's_sign": {"agree": 2, "disagree": 0}, "on_each_pair's_order": {"agree": 1, "disagree": 0}, "mean_difference": -0.055, "mean_absolute_difference_as_percent_of_the_mean_size": 1.9, "mean_absolute_difference_in_changes_between_members_as_percent_of_their_mean_size": 1.4}, "PBEsol against r²SCAN": {"on_each_member's_sign": {"agree": 2, "disagree": 0}, "on_each_pair's_order": {"agree": 1, "disagree": 0}, "mean_difference": -0.03, "mean_absolute_difference_as_percent_of_the_mean_size": 1.0, "mean_absolute_difference_in_changes_between_members_as_percent_of_their_mean_size": 0.0}}}, {"quantity": "Cl 2p3/2 binding energy from the clean face's vacuum level, in eV", "methods_and_checks": ["Plane-wave PAW DFT in VASP 6.6.1, as the difference of total energies with and without a core hole, corrected on a surface for the hole's periodic images. Each functional takes the same structure, which r²SCAN+rVV10 in our DFT code relaxed, mostly from a learned potential's proposal. Each element's binding energies are tied to one measured line, so the functionals' agreement on their size shows little, and it's their changes between members that test them. The runs have a frozen core, and on our test molecules r²SCAN's 2p shifts of Al, Si, P and S were on average 6 to 7% larger than all-electron PySCF's, by up to 0.6 eV, and some metals' were off by as large a share or more. A small shift whose initial- and final-state parts nearly cancel can be off by a larger one. A member with unlike atoms of an element gives the sort that its note names. Unless the quantity names an element, that atom can be of another element from one member to the next, as the one that binds comes first. Outside metals each face has its own zero, its vacuum level, so a change of binding energy between faces includes that of their potentials, and spectra wouldn't show it as it stands. Members can differ in their site and coverage, and their own records have the known errors."], "members": [{"member": "AlCl3", "note": "2p3/2 of Cl in AlCl3, bonded to Al, and to Si of the surface; its sort is unchecked against measurements", "r²SCAN": 204.64, "HSE06": 204.57, "PBEsol": 204.52}, {"member": "AlMe2Cl", "note": "2p3/2 of Cl in AlMe2Cl, bonded to Al, and to Si of the surface; its sort is unchecked against measurements", "r²SCAN": 204.48, "HSE06": 204.4, "PBEsol": 204.38}], "agreement": {"margin": 0.1, "all methods": {"on_each_member's_sign": {"agree": 2, "disagree": 0}, "on_each_pair's_order": {"agree": 1, "disagree": 0}}, "HSE06 against r²SCAN": {"on_each_member's_sign": {"agree": 2, "disagree": 0}, "on_each_pair's_order": {"agree": 1, "disagree": 0}, "mean_difference": -0.075, "mean_absolute_difference_as_percent_of_the_mean_size": 0.0, "mean_absolute_difference_in_changes_between_members_as_percent_of_their_mean_size": 6.2}, "PBEsol against r²SCAN": {"on_each_member's_sign": {"agree": 2, "disagree": 0}, "on_each_pair's_order": {"agree": 1, "disagree": 0}, "mean_difference": -0.11, "mean_absolute_difference_as_percent_of_the_mean_size": 0.1, "mean_absolute_difference_in_changes_between_members_as_percent_of_their_mean_size": 12.5}}}, {"quantity": "shift from the substrate's own line, of a surface atom that the species has changed, in eV", "methods_and_checks": ["Plane-wave PAW DFT in VASP 6.6.1, as the difference of total energies with and without a core hole, corrected on a surface for the hole's periodic images. Each functional takes the same structure, which r²SCAN+rVV10 in our DFT code relaxed, mostly from a learned potential's proposal. Each element's binding energies are tied to one measured line, so the functionals' agreement on their size shows little, and it's their changes between members that test them. The runs have a frozen core, and on our test molecules r²SCAN's 2p shifts of Al, Si, P and S were on average 6 to 7% larger than all-electron PySCF's, by up to 0.6 eV, and some metals' were off by as large a share or more. A small shift whose initial- and final-state parts nearly cancel can be off by a larger one. A member with unlike atoms of an element gives the sort that its note names. Unless the quantity names an element, that atom can be of another element from one member to the next, as the one that binds comes first. Outside metals each face has its own zero, its vacuum level, so a change of binding energy between faces includes that of their potentials, and spectra wouldn't show it as it stands. Members can differ in their site and coverage, and their own records have the known errors."], "members": [{"member": "AlCl3", "note": "2p3/2 of surface Si bonded to Si and 2 Ge, and to Cl of the species; its sort is unchecked against measurements", "r²SCAN": 0.69, "HSE06": 0.75, "PBEsol": 0.63}, {"member": "AlMe2Cl", "note": "2p3/2 of surface Si bonded to Si and 2 Ge, and to Cl of the species; its sort is unchecked against measurements", "r²SCAN": 0.63, "HSE06": 0.68, "PBEsol": 0.58}], "agreement": {"margin": 0.1, "all methods": {"on_each_member's_sign": {"agree": 2, "disagree": 0}, "on_each_pair's_order": {"agree": 0, "disagree": 0, "too_close_to_tell": 1}}, "HSE06 against r²SCAN": {"on_each_member's_sign": {"agree": 2, "disagree": 0}, "on_each_pair's_order": {"agree": 0, "disagree": 0, "too_close_to_tell": 1}, "mean_difference": 0.055, "mean_absolute_difference_as_percent_of_the_mean_size": 8.3, "mean_absolute_difference_in_changes_between_members_as_percent_of_their_mean_size": null}, "PBEsol against r²SCAN": {"on_each_member's_sign": {"agree": 2, "disagree": 0}, "on_each_pair's_order": {"agree": 0, "disagree": 0, "too_close_to_tell": 1}, "mean_difference": -0.055, "mean_absolute_difference_as_percent_of_the_mean_size": 8.3, "mean_absolute_difference_in_changes_between_members_as_percent_of_their_mean_size": null}}}]}